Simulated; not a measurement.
{"material": "VGe₂ on InGaP₂(001)", "family": "metallic compounds on III–V and II–VI semiconductors", "design": {"semiconductor": "InGaP2", "face": "(001)", "contact": "VGe2"}, "name": "VGe₂ on InGaP₂(001)", "semiconductor": "InGaP2", "semiconductor_face": "(001)", "contact": "VGe2", "contact_structure": "CrSi₂ type", "contact_space_group": "P6_222", "spin": "none, so any magnetic order is left out", "terminating_element": null, "segregated_element": null, "method": "Periodic cells of alternating semiconductor and contact, each with two interfaces and its own orientation of the contact, which takes the strain. The learned potential PET-MAD chose each cell's endings and arrangement. Our DFT code then relaxed all but the semiconductor's middle in r²SCAN (PAW, 480 eV). A barrier joins r²SCAN's Fermi level to the bulk's HSE06 band edges through the electrostatic potential in that middle, with spin–orbit coupling in the valence edge. It and the interface energy are means of the cell's two interfaces. The interface energy is against the bulk semiconductor and the strained contact, whose strain energy is the learned potential's, at the chemical potentials given, which are in the middle of any range that is left free, and against the pure element for any added atoms. That with no reservoir has each cell at the potentials that favour it least, of those that the two crystals allow with the difference between the two mixed elements held as given. A relaxation has settled once its forces are under 0.12 eV/Å and the next step promises under 0.03 eV, or once they are under 0.35 eV/Å and two steps have gained under 0.03 eV.", "check_against_measurements": {"summary": "This method failed its comparison with measurements on such contacts. Against 47 published barriers of cleanly laid contacts on III–V crystals, nearly all pure metals and two on an antimony-covered face, it was 0.30 eV off (root mean square), and 0.19 eV too low on average. The difference between two contacts on one crystal was 0.22 eV off, which is worse than the 0.17 eV of predicting none, though the difference between two semiconductors under one metal did beat that. These compounds, the ordered alloys and interface energies are unchecked. So these values are this method's, and aren't known to be a real contact's.", "properties": {}}, "notes": ["every interface is clean and at 0 K; the search lets the outer 3 to 4 Å of each crystal mix, which for a reactive metal can take up most or all of the contact, as that may be only 11 Å thick", "the search is short and can miss the lowest arrangement, and the barriers have no image lowering or band bending", "the k-mesh is shifted to leave out the zone's centre, so states at a band's very edge aren't sampled; a negative barrier means that the Fermi level lies in the band, and its size is rough", "VASP supplied the band edges' small steps from the k-mesh to the true extrema, and the spin–orbit shift", "the two mixed elements' chemical potentials differ as the energies of formation of InP and GaP do, or as nearly as the contact allows", "InGaP₂ is an ordered crystal, which stands for the alloy with equal parts"], "caution": "Some of these results are doubtful; see the notes after them.", "electron_barrier_eV": 0.85, "hole_barrier_eV": 0.88, "hse06_band_gap_eV": 1.73, "interface_energy_J_per_m2": 0.97, "interface_energy_with_no_reservoir_J_per_m2": 1.18, "values_are": "means over the cells", "cells_without_a_result": 0, "barrier_standard_error_eV": 0.1, "barrier_standard_error_is": "from the difference between a cell's two interfaces", "chemical_potentials_against_the_elements_eV": {"In": -0.35, "Ga": -0.64, "P": -0.35, "V": -0.19, "Ge": -0.1}, "cells": [{"contact_face": "(10-10)", "contact_strains_percent": [4.0, -1.7], "area_angstrom2": 96.1, "formula": "Ga24Ge55In24P53V33", "electron_barrier_eV": 0.99, "hole_barrier_eV": 0.75, "interface_energy_J_per_m2": 0.85, "rough_electron_barriers_at_the_semiconductors_upper_and_lower_faces_from_the_field_in_its_middle_eV": [0.81, 1.16], "k_mesh": [4, 2, 1], "largest_force_eV_per_angstrom": 0.114, "relaxation_settled": true, "thickest_mixed_layer_angstrom": 0.0, "contact_atoms": 88, "contact_atoms_over_3.6_angstrom_from_the_semiconductors": 54, "structure_from_the_learned_potential": {"lattice_angstrom": [[8.004, 0.0, 0.0], [0.0, 12.006, 0.0], [1.127, -0.093, 37.637]], "species": ["Ge", "Ge", "Ge", "Ge", "Ge", "Ge", "V", "V", "V", "Ge", "Ge", "Ge", "Ge", "Ge", "Ge", "Ge", "Ge", "Ge", "V", "V", "V", "V", "V", "V", "P", "P", "P", "P", "P", "In", "In", "In", "In", "In", "In", "P", "P", "P", "P", "P", "P", "Ga", "Ga", "Ga", "Ga", "Ga", "Ga", "P", "P", "P", "P", "P", "P", "In", "In", "In", "In", "In", "In", "P", "P", "P", "P", "P", "P", "Ga", "Ga", "Ga", "Ga", "Ga", "Ga", "P", "P", "P", "P", "P", "P", "In", "In", "In", "In", "In", "In", "P", "P", "P", "P", "P", "P", "Ga", "Ga", "Ga", "Ga", "Ga", "Ga", "P", "P", "P", "P", "P", "P", "In", "In", "In", "In", "In", "In", "P", "P", "P", "P", "P", "P", "Ga", "Ga", "Ga", "Ga", "Ga", "Ga", "P", "P", "P", "P", "P", "P", "Ge", "Ge", "Ge", "V", "V", "V", "V", "V", "V", "Ge", "Ge", "Ge", "Ge", "Ge", "Ge", "Ge", "V", "V", "V", "Ge", "Ge", "Ge", "Ge", "Ge", "Ge", "Ge", "Ge", "Ge", "V", "V", "V", "V", "V", "V", "Ge", "Ge", "Ge", "Ge", "Ge", "Ge", "Ge", "Ge", "Ge", "V", "V", "V", "Ge", "Ge", "Ge", "Ge", "Ge", "Ge", "Ge", "Ge", "Ge", "V", "V", "V", "V", "V", "V", "Ge", "Ge", "Ge"], "cartesian_positions_angstrom": [[0.194, 3.689, -15.076], [7.803, 0.336, -15.082], [2.902, 11.66, -15.055], [5.099, 4.37, -15.046], [5.506, 7.69, -15.01], [2.492, 8.342, -15.009], [7.996, 8.021, -14.413], [5.33, 11.993, -14.266], [2.662, 4.039, -14.26], [6.427, 2.345, -13.639], [1.571, 1.679, -13.638], [1.129, 10.364, -13.628], [6.871, 5.67, -13.617], [4.205, 9.637, -13.378], [3.795, 6.402, -13.382], [1.314, 5.947, -12.918], [6.69, 10.076, -12.925], [4.001, 2.009, -12.767], [0.306, 3.704, -12.499], [7.682, 0.318, -12.505], [5.002, 4.296, -12.439], [2.986, 11.735, -12.436], [2.19, 8.248, -12.372], [5.808, 7.781, -12.372], [8.002, 8.009, -11.992], [5.343, 11.956, -11.601], [2.646, 4.072, -11.593], [1.293, 0.062, -10.893], [6.691, 3.95, -10.888], [2.103, 6.456, -9.998], [5.893, 9.56, -10.002], [2.06, 9.705, -9.964], [5.936, 6.315, -9.968], [6.007, 1.805, -9.772], [2.0, 2.2, -9.778], [7.971, 9.946, -8.445], [0.024, 6.069, -8.447], [3.997, 9.978, -8.316], [4.004, 6.042, -8.316], [4.002, 2.005, -8.263], [0.002, 2.005, -8.207], [0.023, -0.079, -7.05], [-0.018, 4.09, -7.05], [0.0, 8.008, -7.052], [4.001, 11.968, -7.012], [4.006, 4.051, -7.015], [4.003, 8.01, -6.975], [6.02, -0.011, -5.724], [6.003, 4.024, -5.714], [6.02, 8.002, -5.703], [2.006, 11.983, -5.712], [1.989, 4.013, -5.724], [1.986, 8.006, -5.704], [6.003, 10.005, -4.164], [6.003, 2.001, -4.164], [6.003, 6.003, -4.164], [2.001, 10.005, -4.164], [2.001, 2.001, -4.164], [2.001, 6.003, -4.164], [8.004, 10.005, -2.616], [0.0, 2.001, -2.616], [0.0, 6.003, -2.616], [4.002, 10.005, -2.616], [4.002, 2.001, -2.616], [4.002, 6.003, -2.616], [0.0, 0.0, -1.308], [0.0, 4.002, -1.308], [0.0, 8.004, -1.308], [4.002, 12.006, -1.308], [4.002, 4.002, -1.308], [4.002, 8.004, -1.308], [6.003, 0.0, 0.0], [6.003, 4.002, 0.0], [6.003, 8.004, 0.0], [2.001, 12.006, 0.0], [2.001, 4.002, 0.0], [2.001, 8.004, 0.0], [6.003, 10.005, 1.549], [6.003, 2.001, 1.549], [6.003, 6.003, 1.549], [2.001, 10.005, 1.549], [2.001, 2.001, 1.549], [2.001, 6.003, 1.549], [8.004, 10.005, 3.098], [0.0, 2.001, 3.098], [0.0, 6.003, 3.098], [4.002, 10.005, 3.098], [4.002, 2.001, 3.098], [4.002, 6.003, 3.098], [0.0, 0.0, 4.406], [0.0, 4.002, 4.406], [0.0, 8.004, 4.406], [4.002, 12.006, 4.406], [4.002, 4.002, 4.406], [4.002, 8.004, 4.406], [5.998, 0.004, 5.685], [6.003, 4.02, 5.725], [6.007, 7.989, 5.704], [1.999, 12.023, 5.73], [2.006, 3.966, 5.728], [2.002, 7.985, 5.703], [5.998, 10.01, 7.218], [5.97, 1.995, 7.239], [1.918, 9.993, 7.238], [2.062, 5.978, 7.251], [6.021, 6.02, 7.297], [2.02, 1.997, 7.344], [3.964, 10.004, 8.672], [7.942, 1.908, 8.813], [0.072, 6.05, 8.811], [7.942, 9.987, 8.828], [4.02, 6.002, 8.889], [4.057, 2.025, 8.921], [0.009, 3.988, 9.926], [3.99, 11.905, 10.075], [3.929, 8.109, 10.077], [4.368, 4.038, 10.211], [7.936, 8.028, 10.21], [7.945, 11.926, 10.234], [2.039, 11.996, 11.418], [1.986, 8.422, 11.418], [5.845, 7.901, 11.448], [5.859, 11.559, 11.483], [6.368, 4.207, 11.675], [1.247, 3.487, 11.864], [3.621, 4.034, 12.667], [2.179, 6.567, 12.91], [5.303, 1.392, 12.963], [5.414, 9.613, 13.045], [2.256, 10.278, 13.057], [5.082, 6.195, 13.069], [2.548, 1.689, 13.094], [7.95, 5.278, 13.14], [7.564, 2.514, 13.176], [7.834, 9.929, 13.488], [0.768, 0.285, 14.19], [3.556, 8.215, 14.196], [6.845, 7.57, 14.204], [4.079, 11.623, 14.231], [6.135, 4.141, 14.488], [1.387, 3.702, 14.536], [1.144, 7.941, 15.175], [6.466, 11.913, 15.195], [3.779, 3.918, 15.242], [7.59, 2.23, 15.774], [2.278, 10.279, 15.695], [4.922, 6.307, 15.661], [2.666, 1.535, 15.678], [5.35, 9.567, 15.695], [7.979, 5.606, 15.757], [2.476, 5.933, 16.392], [5.111, 1.914, 16.423], [7.812, 9.928, 16.366], [1.336, 3.586, 17.203], [4.015, 11.581, 17.119], [6.667, 7.589, 17.139], [6.246, 4.264, 17.199], [0.923, 0.258, 17.146], [3.584, 8.273, 17.112], [3.793, 3.93, 17.859], [6.469, 11.91, 17.83], [1.126, 7.932, 17.817], [0.027, 5.619, 18.499], [2.695, 1.611, 18.476], [5.358, 9.607, 18.473], [7.558, 2.227, 18.506], [2.238, 10.234, 18.47], [4.9, 6.24, 18.476], [2.46, 5.931, 19.212], [5.124, 1.917, 19.224], [7.797, 9.929, 19.207], [6.259, 4.261, 19.864], [0.929, 0.25, 19.84], [3.592, 8.255, 19.85], [1.333, 3.587, 19.86], [4.0, 11.591, 19.844], [6.663, 7.598, 19.852], [1.129, 7.927, 20.558], [3.799, 3.926, 20.597], [6.463, 11.917, 20.583], [0.013, 5.623, 21.24], [2.692, 1.612, 21.222], [5.337, 9.607, 21.224], [4.913, 6.245, 21.232], [7.558, 2.224, 21.228], [2.24, 10.236, 21.226], [2.489, 5.938, 21.988], [5.126, 1.918, 22.012], [7.766, 9.91, 21.984]]}, "structure_relaxed_in_r2scan": {"lattice_angstrom": [[8.004, 0.0, 0.0], [0.0, 12.006, 0.0], [1.127, -0.09, 37.662]], "species": ["Ge", "Ge", "Ge", "Ge", "Ge", "Ge", "V", "V", "V", "Ge", "Ge", "Ge", "Ge", "Ge", "Ge", "Ge", "Ge", "Ge", "V", "V", "V", "V", "V", "V", "P", "P", "P", "P", "P", "In", "In", "In", "In", "In", "In", "P", "P", "P", "P", "P", "P", "Ga", "Ga", "Ga", "Ga", "Ga", "Ga", "P", "P", "P", "P", "P", "P", "In", "In", "In", "In", "In", "In", "P", "P", "P", "P", "P", "P", "Ga", "Ga", "Ga", "Ga", "Ga", "Ga", "P", "P", "P", "P", "P", "P", "In", "In", "In", "In", "In", "In", "P", "P", "P", "P", "P", "P", "Ga", "Ga", "Ga", "Ga", "Ga", "Ga", "P", "P", "P", "P", "P", "P", "In", "In", "In", "In", "In", "In", "P", "P", "P", "P", "P", "P", "Ga", "Ga", "Ga", "Ga", "Ga", "Ga", "P", "P", "P", "P", "P", "P", "Ge", "Ge", "Ge", "V", "V", "V", "V", "V", "V", "Ge", "Ge", "Ge", "Ge", "Ge", "Ge", "Ge", "V", "V", "V", "Ge", "Ge", "Ge", "Ge", "Ge", "Ge", "Ge", "Ge", "Ge", "V", "V", "V", "V", "V", "V", "Ge", "Ge", "Ge", "Ge", "Ge", "Ge", "Ge", "Ge", "Ge", "V", "V", "V", "Ge", "Ge", "Ge", "Ge", "Ge", "Ge", "Ge", "Ge", "Ge", "V", "V", "V", "V", "V", "V", "Ge", "Ge", "Ge"], "cartesian_positions_angstrom": [[0.186, 3.679, -15.074], [7.811, 0.343, -15.083], [2.917, 11.647, -15.042], [5.086, 4.38, -15.032], [5.501, 7.7, -14.996], [2.498, 8.332, -14.997], [7.998, 8.014, -14.366], [5.356, 12.003, -14.18], [2.65, 4.025, -14.179], [6.424, 2.37, -13.627], [1.574, 1.652, -13.627], [1.135, 10.355, -13.617], [6.862, 5.674, -13.607], [4.204, 9.594, -13.347], [3.794, 6.437, -13.351], [1.304, 5.976, -12.966], [6.695, 10.051, -12.963], [4.0, 2.009, -12.756], [0.354, 3.711, -12.498], [7.641, 0.308, -12.506], [4.981, 4.312, -12.433], [3.013, 11.713, -12.436], [2.188, 8.263, -12.374], [5.808, 7.766, -12.369], [8.0, 8.016, -11.921], [5.344, 11.957, -11.578], [2.65, 4.069, -11.574], [1.296, 0.037, -10.914], [6.697, 3.973, -10.91], [2.136, 6.474, -10.027], [5.862, 9.544, -10.026], [2.042, 9.679, -9.952], [5.955, 6.341, -9.954], [6.02, 1.804, -9.795], [1.986, 2.203, -9.8], [7.94, 9.951, -8.451], [0.058, 6.064, -8.453], [3.988, 9.984, -8.323], [4.011, 6.031, -8.323], [4.002, 2.004, -8.29], [0.002, 2.004, -8.218], [0.022, -0.083, -7.054], [-0.022, 4.091, -7.054], [-0.001, 8.006, -7.062], [3.999, 11.969, -7.015], [4.004, 4.046, -7.016], [4.001, 8.007, -6.986], [6.017, -0.005, -5.728], [6.002, 4.022, -5.714], [6.018, 8.0, -5.708], [2.002, 11.987, -5.713], [1.987, 4.008, -5.728], [1.984, 8.009, -5.708], [6.003, 10.005, -4.164], [6.003, 2.001, -4.164], [6.003, 6.003, -4.164], [2.001, 10.005, -4.164], [2.001, 2.001, -4.164], [2.001, 6.003, -4.164], [8.004, 10.005, -2.616], [0.0, 2.001, -2.616], [0.0, 6.003, -2.616], [4.002, 10.005, -2.616], [4.002, 2.001, -2.616], [4.002, 6.003, -2.616], [0.0, 0.0, -1.308], [0.0, 4.002, -1.308], [0.0, 8.004, -1.308], [4.002, 12.006, -1.308], [4.002, 4.002, -1.308], [4.002, 8.004, -1.308], [6.003, 0.0, 0.0], [6.003, 4.002, 0.0], [6.003, 8.004, 0.0], [2.001, 12.006, 0.0], [2.001, 4.002, 0.0], [2.001, 8.004, 0.0], [6.003, 10.005, 1.549], [6.003, 2.001, 1.549], [6.003, 6.003, 1.549], [2.001, 10.005, 1.549], [2.001, 2.001, 1.549], [2.001, 6.003, 1.549], [8.004, 10.005, 3.098], [0.0, 2.001, 3.098], [0.0, 6.003, 3.098], [4.002, 10.005, 3.098], [4.002, 2.001, 3.098], [4.002, 6.003, 3.098], [0.0, 0.0, 4.406], [0.0, 4.002, 4.406], [0.0, 8.004, 4.406], [4.002, 12.006, 4.406], [4.002, 4.002, 4.406], [4.002, 8.004, 4.406], [5.995, 0.006, 5.693], [6.001, 4.018, 5.724], [6.004, 7.994, 5.708], [2.002, 12.024, 5.729], [2.006, 3.968, 5.726], [2.005, 7.989, 5.705], [6.002, 10.011, 7.221], [5.972, 1.998, 7.237], [1.924, 9.995, 7.236], [2.059, 5.978, 7.241], [6.02, 6.017, 7.289], [2.023, 1.998, 7.335], [3.968, 9.999, 8.687], [7.949, 1.919, 8.798], [0.069, 6.061, 8.789], [7.95, 9.999, 8.826], [4.018, 5.981, 8.883], [4.055, 2.032, 8.925], [0.025, 3.998, 9.907], [4.015, 11.912, 10.082], [3.933, 8.081, 10.067], [4.358, 4.032, 10.251], [7.958, 8.035, 10.189], [7.934, 11.947, 10.226], [2.023, 12.017, 11.422], [1.996, 8.408, 11.43], [5.886, 7.895, 11.451], [5.877, 11.579, 11.51], [6.411, 4.15, 11.678], [1.199, 3.552, 11.885], [3.531, 4.09, 12.686], [2.116, 6.594, 12.985], [5.328, 1.423, 13.03], [5.395, 9.611, 13.031], [2.278, 10.278, 13.044], [5.158, 6.156, 13.02], [2.53, 1.705, 13.076], [7.912, 5.328, 13.165], [7.583, 2.494, 13.194], [7.831, 9.931, 13.612], [0.777, 0.281, 14.21], [3.575, 8.193, 14.219], [6.814, 7.601, 14.244], [4.06, 11.654, 14.243], [6.129, 4.085, 14.481], [1.37, 3.748, 14.545], [1.142, 7.967, 15.212], [6.457, 11.885, 15.227], [3.772, 3.908, 15.244], [7.597, 2.236, 15.786], [2.275, 10.292, 15.694], [4.916, 6.29, 15.66], [2.671, 1.541, 15.674], [5.338, 9.554, 15.697], [7.95, 5.612, 15.769], [2.45, 5.912, 16.402], [5.122, 1.937, 16.437], [7.806, 9.93, 16.379], [1.328, 3.587, 17.206], [4.05, 11.586, 17.081], [6.667, 7.594, 17.119], [6.248, 4.261, 17.203], [0.916, 0.252, 17.116], [3.545, 8.255, 17.07], [3.789, 3.934, 17.866], [6.473, 11.909, 17.866], [1.115, 7.934, 17.854], [0.02, 5.62, 18.52], [2.686, 1.612, 18.479], [5.347, 9.597, 18.477], [7.555, 2.23, 18.526], [2.242, 10.244, 18.47], [4.904, 6.24, 18.484], [2.457, 5.924, 19.225], [5.122, 1.918, 19.234], [7.801, 9.931, 19.225], [6.252, 4.27, 19.888], [0.925, 0.254, 19.856], [3.578, 8.256, 19.872], [1.333, 3.574, 19.878], [4.004, 11.591, 19.864], [6.665, 7.597, 19.874], [1.121, 7.931, 20.594], [3.792, 3.919, 20.591], [6.463, 11.924, 20.591], [0.019, 5.634, 21.262], [2.705, 1.599, 21.244], [5.343, 9.614, 21.224], [4.907, 6.241, 21.237], [7.542, 2.228, 21.256], [2.238, 10.227, 21.236], [2.488, 5.927, 21.976], [5.122, 1.924, 22.019], [7.768, 9.921, 21.978]]}}, {"contact_face": "(0001)", "contact_strains_percent": [0.5, -3.3], "area_angstrom2": 96.1, "formula": "Ga24Ge67In24P53V36", "electron_barrier_eV": 0.74, "hole_barrier_eV": 1.0, "interface_energy_J_per_m2": 1.1, "rough_electron_barriers_at_the_semiconductors_upper_and_lower_faces_from_the_field_in_its_middle_eV": [0.6, 0.88], "k_mesh": [4, 2, 1], "largest_force_eV_per_angstrom": 0.074, "relaxation_settled": true, "thickest_mixed_layer_angstrom": 1.0, "contact_atoms": 103, "contact_atoms_over_3.6_angstrom_from_the_semiconductors": 67, "structure_from_the_learned_potential": {"lattice_angstrom": [[-8.004, 0.0, 0.0], [-4.002, -12.006, 0.0], [-0.424, -0.299, 39.603]], "species": ["Ge", "V", "V", "Ge", "Ge", "V", "Ge", "Ge", "Ge", "V", "V", "Ge", "Ge", "Ge", "Ge", "V", "V", "V", "V", "V", "Ge", "Ge", "Ge", "Ge", "P", "Ge", "Ge", "Ge", "Ge", "P", "P", "P", "P", "In", "In", "In", "In", "In", "In", "P", "P", "P", "P", "P", "P", "Ga", "Ga", "Ga", "Ga", "Ga", "Ga", "P", "P", "P", "P", "P", "P", "In", "In", "In", "In", "In", "In", "P", "P", "P", "P", "P", "P", "Ga", "Ga", "Ga", "Ga", "Ga", "Ga", "P", "P", "P", "P", "P", "P", "In", "In", "In", "In", "In", "In", "P", "P", "P", "P", "P", "P", "Ga", "Ga", "Ga", "Ga", "Ga", "Ga", "P", "P", "P", "P", "P", "P", "In", "In", "In", "In", "In", "In", "P", "P", "P", "P", "P", "P", "Ga", "Ga", "Ga", "Ga", "Ga", "Ga", "P", "P", "P", "P", "P", "V", "P", "Ge", "Ge", "Ge", "V", "Ge", "Ge", "Ge", "Ge", "V", "Ge", "Ge", "V", "V", "V", "Ge", "Ge", "Ge", "Ge", "Ge", "Ge", "Ge", "Ge", "V", "V", "V", "Ge", "Ge", "V", "V", "Ge", "Ge", "Ge", "Ge", "Ge", "Ge", "Ge", "Ge", "Ge", "Ge", "V", "V", "V", "V", "V", "V", "V", "V", "V", "V", "Ge", "Ge", "Ge", "Ge", "Ge", "Ge", "Ge", "Ge", "Ge", "Ge", "Ge", "Ge", "Ge", "Ge", "Ge", "Ge", "Ge", "Ge", "Ge", "Ge", "V", "V", "V", "V", "V"], "cartesian_positions_angstrom": [[-10.202, -7.056, -15.258], [-7.518, -7.065, -15.283], [-3.482, -9.481, -15.256], [-2.226, -2.188, -15.189], [-8.878, -4.738, -15.187], [-7.554, -2.265, -15.21], [-8.818, -9.539, -15.153], [-4.903, -2.338, -15.118], [-6.196, -4.644, -15.14], [-7.523, -11.855, -15.179], [-3.539, -4.624, -15.205], [-6.156, -9.393, -15.082], [-4.822, -7.167, -15.078], [-4.82, -11.93, -15.03], [-10.19, -11.833, -15.023], [-1.703, -3.517, -13.218], [-9.509, -8.158, -13.215], [-5.603, -5.952, -13.052], [-5.528, -10.612, -13.0], [-5.544, -1.211, -12.988], [-2.923, -5.917, -13.041], [-3.028, -1.091, -12.972], [-11.115, -10.197, -12.868], [-7.564, -4.515, -12.834], [-7.575, -7.122, -12.898], [-7.86, -10.008, -12.72], [-7.888, -1.834, -12.676], [-4.531, -3.598, -12.613], [-4.942, -8.21, -12.044], [-9.509, -11.382, -11.611], [-1.375, -0.324, -11.469], [-10.631, -8.062, -11.16], [-2.58, -3.98, -11.15], [-5.9, -1.906, -10.287], [-5.818, -5.983, -10.252], [-5.938, -9.845, -10.057], [-2.103, -6.035, -9.674], [-2.003, -2.02, -9.603], [-10.032, -9.928, -9.551], [-7.867, -6.007, -8.51], [-7.811, -2.02, -8.415], [-4.144, -1.95, -8.327], [-7.869, -9.978, -8.329], [-4.156, -5.998, -8.252], [-4.128, -10.061, -8.236], [-7.954, -7.947, -7.063], [-7.935, -4.034, -7.102], [-4.044, -8.008, -6.977], [-4.035, -3.981, -7.003], [-8.003, -11.986, -7.006], [0.005, -0.066, -7.003], [-9.982, -7.996, -5.754], [-1.964, -4.0, -5.777], [-6.022, -8.0, -5.683], [-6.011, -4.001, -5.697], [-10.002, -11.995, -5.706], [-6.002, -12.033, -5.71], [-10.005, -10.005, -4.164], [-2.001, -6.003, -4.164], [-6.003, -10.005, -4.164], [-6.003, -6.003, -4.164], [-6.003, -2.001, -4.164], [-2.001, -2.001, -4.164], [-8.004, -10.005, -2.616], [-8.004, -6.003, -2.616], [-4.002, -10.005, -2.616], [-4.002, -6.003, -2.616], [-4.002, -2.001, -2.616], [-8.004, -2.001, -2.616], [-8.004, -8.004, -1.308], [-8.004, -4.002, -1.308], [-4.002, -8.004, -1.308], [-4.002, -4.002, -1.308], [-8.004, -12.006, -1.308], [0.0, 0.0, -1.308], [-10.005, -8.004, 0.0], [-2.001, -4.002, 0.0], [-6.003, -8.004, 0.0], [-6.003, -4.002, 0.0], [-10.005, -12.006, 0.0], [-6.003, -12.006, 0.0], [-10.005, -10.005, 1.549], [-2.001, -6.003, 1.549], [-6.003, -10.005, 1.549], [-6.003, -6.003, 1.549], [-6.003, -2.001, 1.549], [-2.001, -2.001, 1.549], [-8.004, -10.005, 3.098], [-8.004, -6.003, 3.098], [-4.002, -10.005, 3.098], [-4.002, -6.003, 3.098], [-4.002, -2.001, 3.098], [-8.004, -2.001, 3.098], [-8.004, -8.004, 4.406], [-8.004, -4.002, 4.406], [-4.002, -8.004, 4.406], [-4.002, -4.002, 4.406], [-8.004, -12.006, 4.406], [0.0, 0.0, 4.406], [-10.003, -8.029, 5.716], [-2.002, -3.99, 5.702], [-6.007, -8.048, 5.709], [-6.0, -3.983, 5.702], [-9.999, -11.991, 5.746], [-6.007, -12.017, 5.724], [-5.945, -6.016, 7.182], [-2.037, -6.004, 7.208], [-1.971, -2.007, 7.276], [-6.04, -1.997, 7.278], [-6.03, -10.034, 7.295], [-9.996, -9.992, 7.326], [-7.98, -5.866, 8.654], [-4.003, -2.122, 8.797], [-4.031, -10.028, 8.828], [-4.004, -6.068, 8.794], [-8.012, -1.968, 8.895], [-7.996, -9.996, 8.912], [-7.92, -7.677, 10.054], [-4.124, -0.201, 10.103], [-3.961, -8.063, 10.126], [-7.999, -4.005, 10.143], [-3.963, -4.117, 10.148], [-4.084, -11.95, 10.207], [-9.858, -8.273, 11.286], [-6.203, -11.757, 11.424], [-1.967, -4.233, 11.443], [-5.993, -7.621, 11.447], [-6.019, -0.142, 11.513], [-8.0, -9.869, 11.524], [-5.977, -4.15, 11.564], [-3.252, -1.426, 13.327], [-8.634, -6.143, 13.368], [-3.378, -6.325, 13.378], [-6.008, -5.996, 13.385], [-3.967, -9.768, 13.398], [-6.943, -8.624, 13.419], [-9.038, -11.001, 13.447], [-0.561, -1.271, 13.46], [-5.918, -1.545, 13.493], [-7.397, -3.707, 13.538], [-4.533, -3.776, 13.543], [-9.866, -8.459, 13.572], [-6.045, -11.076, 13.623], [-1.959, -3.73, 13.653], [-4.639, -6.192, 15.595], [-7.319, -6.148, 15.62], [-3.348, -8.534, 15.623], [-7.282, -1.33, 15.652], [-4.58, -1.377, 15.645], [-4.555, -10.998, 15.647], [-8.555, -8.551, 15.662], [-7.374, -10.988, 15.672], [-9.961, -6.146, 15.669], [-1.957, -1.363, 15.712], [-5.961, -3.772, 15.729], [-3.306, -3.791, 15.759], [-8.603, -3.736, 15.762], [-5.944, -8.594, 15.749], [-9.973, -10.955, 15.77], [-6.621, -4.978, 17.856], [-2.606, -2.547, 17.891], [-6.614, -0.164, 17.889], [-6.609, -9.804, 17.854], [-2.615, -7.37, 17.834], [-9.314, -4.983, 17.877], [-5.298, -2.546, 17.861], [-1.288, -0.156, 17.865], [-9.297, -9.741, 17.863], [-5.293, -7.361, 17.852], [-3.967, -4.981, 17.879], [-7.952, -2.545, 17.896], [-3.957, -0.171, 17.899], [-3.95, -9.766, 17.884], [-7.954, -7.359, 17.878], [-5.956, -6.163, 20.03], [-1.958, -3.765, 20.042], [-5.959, -1.364, 20.059], [-5.959, -10.966, 20.053], [-9.958, -8.561, 20.031], [-3.311, -6.181, 20.052], [-7.306, -3.769, 20.058], [-3.307, -1.363, 20.087], [-11.307, -10.972, 20.077], [-7.295, -8.58, 20.044], [-4.618, -3.756, 20.053], [-0.607, -1.352, 20.079], [-8.613, -10.96, 20.075], [-4.619, -8.563, 20.042], [-8.606, -6.166, 20.055], [-4.629, -6.198, 22.279], [-8.631, -3.769, 22.261], [-4.633, -1.367, 22.292], [-4.629, -11.016, 22.29], [-8.618, -8.591, 22.234], [-3.302, -3.767, 22.238], [-7.288, -1.34, 22.298], [-7.271, -10.947, 22.298], [-3.291, -8.59, 22.212], [-7.271, -6.147, 22.237], [-9.957, -6.165, 22.21], [-5.964, -3.755, 22.242], [-1.957, -1.35, 22.257], [-9.957, -10.982, 22.262], [-5.95, -8.565, 22.23]]}, "structure_relaxed_in_r2scan": {"lattice_angstrom": [[-8.004, 0.0, 0.0], [-4.002, -12.006, 0.0], [-0.473, -0.333, 39.727]], "species": ["Ge", "V", "V", "Ge", "Ge", "V", "Ge", "Ge", "Ge", "V", "V", "Ge", "Ge", "Ge", "Ge", "V", "V", "V", "V", "V", "Ge", "Ge", "Ge", "Ge", "P", "Ge", "Ge", "Ge", "Ge", "P", "P", "P", "P", "In", "In", "In", "In", "In", "In", "P", "P", "P", "P", "P", "P", "Ga", "Ga", "Ga", "Ga", "Ga", "Ga", "P", "P", "P", "P", "P", "P", "In", "In", "In", "In", "In", "In", "P", "P", "P", "P", "P", "P", "Ga", "Ga", "Ga", "Ga", "Ga", "Ga", "P", "P", "P", "P", "P", "P", "In", "In", "In", "In", "In", "In", "P", "P", "P", "P", "P", "P", "Ga", "Ga", "Ga", "Ga", "Ga", "Ga", "P", "P", "P", "P", "P", "P", "In", "In", "In", "In", "In", "In", "P", "P", "P", "P", "P", "P", "Ga", "Ga", "Ga", "Ga", "Ga", "Ga", "P", "P", "P", "P", "P", "V", "P", "Ge", "Ge", "Ge", "V", "Ge", "Ge", "Ge", "Ge", "V", "Ge", "Ge", "V", "V", "V", "Ge", "Ge", "Ge", "Ge", "Ge", "Ge", "Ge", "Ge", "V", "V", "V", "Ge", "Ge", "V", "V", "Ge", "Ge", "Ge", "Ge", "Ge", "Ge", "Ge", "Ge", "Ge", "Ge", "V", "V", "V", "V", "V", "V", "V", "V", "V", "V", "Ge", "Ge", "Ge", "Ge", "Ge", "Ge", "Ge", "Ge", "Ge", "Ge", "Ge", "Ge", "Ge", "Ge", "Ge", "Ge", "Ge", "Ge", "Ge", "Ge", "V", "V", "V", "V", "V"], "cartesian_positions_angstrom": [[-10.162, -7.024, -15.32], [-7.486, -7.051, -15.324], [-3.43, -9.462, -15.326], [-2.182, -2.19, -15.262], [-8.798, -4.711, -15.224], [-7.521, -2.249, -15.231], [-8.809, -9.509, -15.209], [-4.861, -2.357, -15.157], [-6.119, -4.691, -15.206], [-7.485, -11.837, -15.226], [-3.454, -4.615, -15.297], [-6.122, -9.395, -15.133], [-4.795, -7.185, -15.08], [-4.783, -11.912, -15.052], [-10.134, -11.816, -15.05], [-1.62, -3.455, -13.284], [-9.518, -8.128, -13.265], [-5.587, -5.925, -13.058], [-5.526, -10.604, -13.026], [-5.495, -1.256, -13.014], [-3.003, -5.871, -13.142], [-2.982, -1.08, -13.013], [-11.124, -10.118, -12.922], [-7.464, -4.386, -12.796], [-7.596, -7.048, -12.947], [-7.866, -10.0, -12.776], [-7.928, -1.684, -12.726], [-4.6, -3.642, -12.475], [-4.949, -8.169, -11.936], [-9.538, -11.39, -11.672], [-1.417, -0.217, -11.418], [-10.587, -8.043, -11.167], [-2.522, -3.965, -11.207], [-5.91, -1.9, -10.284], [-5.932, -6.063, -10.206], [-5.965, -9.733, -10.011], [-2.144, -6.017, -9.689], [-2.001, -2.006, -9.63], [-10.034, -9.944, -9.593], [-7.928, -6.023, -8.476], [-7.817, -2.027, -8.419], [-4.135, -1.952, -8.335], [-7.894, -9.992, -8.322], [-4.189, -5.997, -8.26], [-4.114, -10.07, -8.244], [-7.985, -7.968, -7.053], [-7.95, -4.036, -7.1], [-4.043, -8.014, -6.989], [-4.039, -3.984, -7.011], [-8.002, -11.994, -7.005], [0.006, -0.068, -7.01], [-10.001, -8.001, -5.734], [-1.977, -3.998, -5.765], [-6.029, -8.002, -5.687], [-6.019, -4.0, -5.696], [-10.002, -11.999, -5.703], [-6.0, -12.031, -5.707], [-10.005, -10.005, -4.164], [-2.001, -6.003, -4.164], [-6.003, -10.005, -4.164], [-6.003, -6.003, -4.164], [-6.003, -2.001, -4.164], [-2.001, -2.001, -4.164], [-8.004, -10.005, -2.616], [-8.004, -6.003, -2.616], [-4.002, -10.005, -2.616], [-4.002, -6.003, -2.616], [-4.002, -2.001, -2.616], [-8.004, -2.001, -2.616], [-8.004, -8.004, -1.308], [-8.004, -4.002, -1.308], [-4.002, -8.004, -1.308], [-4.002, -4.002, -1.308], [-8.004, -12.006, -1.308], [0.0, 0.0, -1.308], [-10.005, -8.004, 0.0], [-2.001, -4.002, 0.0], [-6.003, -8.004, 0.0], [-6.003, -4.002, 0.0], [-10.005, -12.006, 0.0], [-6.003, -12.006, 0.0], [-10.005, -10.005, 1.549], [-2.001, -6.003, 1.549], [-6.003, -10.005, 1.549], [-6.003, -6.003, 1.549], [-6.003, -2.001, 1.549], [-2.001, -2.001, 1.549], [-8.004, -10.005, 3.098], [-8.004, -6.003, 3.098], [-4.002, -10.005, 3.098], [-4.002, -6.003, 3.098], [-4.002, -2.001, 3.098], [-8.004, -2.001, 3.098], [-8.004, -8.004, 4.406], [-8.004, -4.002, 4.406], [-4.002, -8.004, 4.406], [-4.002, -4.002, 4.406], [-8.004, -12.006, 4.406], [0.0, 0.0, 4.406], [-10.002, -8.004, 5.709], [-2.002, -3.975, 5.703], [-6.006, -8.029, 5.714], [-6.001, -3.979, 5.704], [-9.999, -11.97, 5.73], [-6.004, -12.004, 5.72], [-5.951, -6.002, 7.209], [-2.045, -5.985, 7.219], [-1.958, -1.992, 7.278], [-6.036, -1.976, 7.259], [-6.018, -10.022, 7.294], [-9.975, -9.968, 7.307], [-7.995, -5.83, 8.673], [-4.004, -2.099, 8.764], [-4.001, -9.981, 8.801], [-4.003, -6.045, 8.82], [-7.99, -1.914, 8.882], [-7.987, -9.975, 8.895], [-7.937, -7.706, 9.996], [-4.059, -0.179, 10.08], [-3.979, -8.041, 10.149], [-7.987, -3.939, 10.132], [-3.993, -4.065, 10.129], [-4.027, -11.888, 10.19], [-9.854, -8.281, 11.293], [-6.15, -11.578, 11.346], [-1.987, -4.009, 11.39], [-6.044, -7.674, 11.431], [-5.965, -0.147, 11.492], [-7.954, -9.85, 11.597], [-5.99, -4.158, 11.54], [-3.29, -1.429, 13.453], [-8.644, -6.163, 13.425], [-3.376, -6.338, 13.418], [-6.035, -6.017, 13.358], [-3.954, -9.823, 13.427], [-6.92, -8.629, 13.47], [-9.034, -11.016, 13.47], [-0.588, -1.31, 13.461], [-5.915, -1.574, 13.486], [-7.391, -3.729, 13.537], [-4.557, -3.816, 13.54], [-9.835, -8.494, 13.58], [-6.093, -11.122, 13.618], [-1.975, -3.78, 13.631], [-4.646, -6.241, 15.61], [-7.32, -6.131, 15.639], [-3.337, -8.561, 15.642], [-7.314, -1.337, 15.655], [-4.614, -1.438, 15.681], [-4.598, -11.026, 15.668], [-8.567, -8.572, 15.695], [-7.376, -11.015, 15.708], [-9.967, -6.189, 15.7], [-1.982, -1.37, 15.746], [-5.976, -3.78, 15.721], [-3.324, -3.818, 15.765], [-8.627, -3.762, 15.766], [-5.938, -8.631, 15.79], [-10.003, -10.981, 15.793], [-6.633, -4.994, 17.89], [-2.634, -2.577, 17.927], [-6.638, -0.198, 17.926], [-6.627, -9.819, 17.895], [-2.629, -7.396, 17.879], [-9.318, -4.997, 17.905], [-5.32, -2.577, 17.903], [-1.306, -0.179, 17.916], [-9.312, -9.776, 17.893], [-5.301, -7.374, 17.888], [-3.982, -5.001, 17.908], [-7.972, -2.574, 17.919], [-3.982, -0.192, 17.915], [-3.966, -9.794, 17.887], [-7.953, -7.385, 17.89], [-5.966, -6.189, 20.077], [-1.961, -3.792, 20.083], [-5.971, -1.386, 20.114], [-5.974, -10.993, 20.11], [-9.968, -8.582, 20.07], [-3.326, -6.202, 20.094], [-7.322, -3.79, 20.1], [-3.324, -1.385, 20.135], [-11.329, -10.992, 20.12], [-7.316, -8.604, 20.088], [-4.626, -3.777, 20.094], [-0.613, -1.378, 20.128], [-8.622, -10.979, 20.117], [-4.63, -8.589, 20.08], [-8.617, -6.185, 20.082], [-4.642, -6.232, 22.346], [-8.624, -3.794, 22.329], [-4.652, -1.399, 22.37], [-4.643, -11.037, 22.362], [-8.635, -8.61, 22.287], [-3.298, -3.782, 22.279], [-7.299, -1.344, 22.381], [-7.293, -10.958, 22.366], [-3.306, -8.595, 22.262], [-7.292, -6.163, 22.287], [-9.97, -6.172, 22.255], [-5.964, -3.786, 22.289], [-1.968, -1.352, 22.331], [-9.979, -10.997, 22.319], [-5.969, -8.585, 22.287]]}}, {"contact_face": "(10-10)", "contact_strains_percent": [4.0, -1.7], "area_angstrom2": 96.1, "formula": "Ga24Ge65In24P53V37", "electron_barrier_eV": 0.84, "hole_barrier_eV": 0.9, "interface_energy_J_per_m2": 0.94, "rough_electron_barriers_at_the_semiconductors_upper_and_lower_faces_from_the_field_in_its_middle_eV": [0.64, 1.04], "k_mesh": [4, 2, 1], "largest_force_eV_per_angstrom": 0.02, "relaxation_settled": true, "thickest_mixed_layer_angstrom": 0.5, "contact_atoms": 102, "contact_atoms_over_3.6_angstrom_from_the_semiconductors": 67, "structure_from_the_learned_potential": {"lattice_angstrom": [[8.004, 0.0, 0.0], [0.0, 12.006, 0.0], [0.033, -3.942, 39.501]], "species": ["Ge", "Ge", "Ge", "V", "V", "V", "V", "V", "V", "Ge", "Ge", "Ge", "Ge", "Ge", "Ge", "Ge", "Ge", "Ge", "V", "V", "V", "P", "P", "P", "P", "P", "In", "In", "In", "In", "In", "In", "P", "P", "P", "P", "P", "P", "Ga", "Ga", "Ga", "Ga", "Ga", "Ga", "P", "P", "P", "P", "P", "P", "In", "In", "In", "In", "In", "In", "P", "P", "P", "P", "P", "P", "Ga", "Ga", "Ga", "Ga", "Ga", "Ga", "P", "P", "P", "P", "P", "P", "In", "In", "In", "In", "In", "In", "P", "P", "P", "P", "P", "P", "Ga", "Ga", "Ga", "Ga", "Ga", "Ga", "P", "P", "P", "P", "P", "P", "In", "In", "In", "In", "In", "In", "P", "P", "P", "P", "P", "P", "Ga", "Ga", "Ga", "Ga", "Ga", "Ga", "V", "P", "P", "P", "P", "P", "P", "Ge", "Ge", "V", "V", "V", "V", "V", "V", "Ge", "Ge", "Ge", "Ge", "Ge", "Ge", "Ge", "Ge", "Ge", "V", "V", "V", "Ge", "Ge", "Ge", "Ge", "Ge", "Ge", "Ge", "Ge", "Ge", "V", "V", "V", "V", "V", "V", "Ge", "Ge", "Ge", "Ge", "Ge", "Ge", "Ge", "Ge", "Ge", "V", "V", "V", "Ge", "Ge", "Ge", "Ge", "Ge", "Ge", "Ge", "Ge", "Ge", "V", "V", "V", "V", "V", "V", "Ge", "Ge", "Ge", "Ge", "Ge", "Ge", "Ge", "Ge", "Ge", "V", "V", "V", "Ge", "Ge", "Ge", "Ge", "Ge", "Ge"], "cartesian_positions_angstrom": [[3.934, 3.889, -14.871], [1.282, 11.926, -14.818], [6.657, 7.949, -14.819], [4.187, 8.241, -14.161], [3.775, 11.563, -14.148], [6.413, 3.542, -14.047], [6.829, 0.255, -14.064], [1.108, 7.637, -14.042], [1.501, 4.285, -13.996], [5.347, 5.913, -13.489], [2.67, 1.799, -13.336], [7.961, 9.934, -13.359], [2.913, 6.263, -12.679], [5.128, 1.58, -12.693], [5.479, 10.346, -12.687], [2.551, 9.747, -12.598], [0.179, 2.372, -12.556], [7.775, 5.591, -12.538], [4.023, 3.893, -12.368], [1.158, 11.992, -12.222], [6.494, 7.969, -12.223], [4.134, 8.071, -11.706], [0.744, 7.747, -11.56], [6.951, 0.042, -11.429], [6.197, 3.925, -11.415], [1.896, 3.97, -11.386], [2.018, 1.59, -10.011], [5.978, 6.322, -9.981], [6.126, 9.699, -9.931], [1.933, 10.491, -9.905], [1.811, 6.055, -9.769], [6.148, 1.93, -9.724], [4.022, 10.035, -8.456], [4.004, 1.978, -8.396], [3.956, 6.036, -8.409], [0.031, 10.001, -8.274], [0.155, 1.996, -8.249], [7.846, 6.001, -8.231], [0.028, -0.001, -6.972], [-0.006, 3.994, -6.971], [-0.01, 8.007, -6.97], [4.056, 11.993, -7.053], [3.989, 4.014, -7.086], [3.963, 8.041, -7.084], [6.02, -0.002, -5.705], [5.969, 3.994, -5.722], [5.957, 8.016, -5.724], [2.056, 11.995, -5.714], [2.02, 4.008, -5.718], [2.006, 8.005, -5.712], [6.003, 10.005, -4.164], [6.003, 2.001, -4.164], [6.003, 6.003, -4.164], [2.001, 10.005, -4.164], [2.001, 2.001, -4.164], [2.001, 6.003, -4.164], [8.004, 10.005, -2.616], [0.0, 2.001, -2.616], [0.0, 6.003, -2.616], [4.002, 10.005, -2.616], [4.002, 2.001, -2.616], [4.002, 6.003, -2.616], [0.0, 0.0, -1.308], [0.0, 4.002, -1.308], [0.0, 8.004, -1.308], [4.002, 12.006, -1.308], [4.002, 4.002, -1.308], [4.002, 8.004, -1.308], [6.003, 0.0, 0.0], [6.003, 4.002, 0.0], [6.003, 8.004, 0.0], [2.001, 12.006, 0.0], [2.001, 4.002, 0.0], [2.001, 8.004, 0.0], [6.003, 10.005, 1.549], [6.003, 2.001, 1.549], [6.003, 6.003, 1.549], [2.001, 10.005, 1.549], [2.001, 2.001, 1.549], [2.001, 6.003, 1.549], [8.004, 10.005, 3.098], [0.0, 2.001, 3.098], [0.0, 6.003, 3.098], [4.002, 10.005, 3.098], [4.002, 2.001, 3.098], [4.002, 6.003, 3.098], [0.0, 0.0, 4.406], [0.0, 4.002, 4.406], [0.0, 8.004, 4.406], [4.002, 12.006, 4.406], [4.002, 4.002, 4.406], [4.002, 8.004, 4.406], [6.011, -0.021, 5.726], [6.003, 3.978, 5.699], [6.01, 8.025, 5.726], [1.994, 12.015, 5.726], [1.995, 3.97, 5.725], [2.002, 8.018, 5.699], [1.949, 6.011, 7.212], [6.051, 5.986, 7.214], [2.019, 10.006, 7.26], [5.98, 1.99, 7.258], [6.022, 10.01, 7.322], [1.974, 1.986, 7.32], [3.999, 5.988, 8.671], [8.004, 5.993, 8.827], [3.986, 10.184, 8.867], [4.013, 1.796, 8.863], [7.938, 2.054, 8.872], [0.059, 9.931, 8.872], [4.077, 8.136, 9.873], [3.932, 3.839, 9.879], [8.003, 11.994, 10.054], [0.063, 4.068, 10.229], [7.943, 7.916, 10.23], [4.005, 11.996, 10.728], [4.003, 5.987, 11.248], [2.081, 7.563, 11.408], [5.928, 4.416, 11.41], [5.826, 7.981, 11.48], [2.18, 3.993, 11.482], [6.49, 11.558, 11.839], [1.506, 0.415, 11.841], [2.663, 9.914, 12.386], [5.348, 2.054, 12.389], [2.826, 2.156, 13.14], [5.18, 9.812, 13.144], [5.504, 6.25, 13.132], [2.498, 5.723, 13.134], [0.263, 10.553, 13.25], [7.74, 1.416, 13.248], [6.731, 4.014, 13.755], [1.279, 7.957, 13.758], [4.004, 11.987, 13.859], [6.882, 8.295, 14.243], [1.127, 3.673, 14.24], [4.201, 4.264, 14.327], [3.807, 7.706, 14.33], [1.573, 0.305, 14.6], [6.435, 11.664, 14.603], [2.687, 9.957, 15.128], [5.316, 2.014, 15.128], [8.004, 5.985, 15.126], [5.148, 9.625, 15.827], [7.797, 1.702, 15.874], [2.474, 5.623, 15.816], [5.535, 6.345, 15.819], [0.21, 10.268, 15.877], [2.858, 2.344, 15.828], [1.344, 7.959, 16.472], [4.001, 11.985, 16.515], [6.66, 4.005, 16.471], [6.455, 11.671, 17.262], [1.112, 3.665, 17.208], [3.787, 7.677, 17.211], [6.891, 8.303, 17.211], [1.548, 0.296, 17.264], [4.216, 4.292, 17.212], [8.005, 5.983, 17.834], [2.671, 9.976, 17.852], [5.337, 1.988, 17.851], [0.221, 10.316, 18.605], [2.875, 2.307, 18.582], [5.546, 6.311, 18.567], [5.134, 9.658, 18.586], [7.787, 1.648, 18.607], [2.461, 5.658, 18.568], [1.337, 7.981, 19.224], [4.002, 11.986, 19.236], [6.668, 3.984, 19.223], [6.453, 11.67, 19.964], [1.119, 3.674, 19.93], [3.787, 7.673, 19.936], [6.89, 8.291, 19.937], [1.556, 0.294, 19.966], [4.219, 4.295, 19.932], [2.667, 9.98, 20.606], [5.336, 1.979, 20.601], [8.003, 5.98, 20.595], [7.786, 1.661, 21.328], [2.444, 5.669, 21.293], [5.119, 9.664, 21.308], [0.217, 10.301, 21.324], [2.882, 2.3, 21.31], [5.558, 6.302, 21.296], [1.339, 7.981, 21.962], [4.007, 11.985, 21.956], [6.667, 3.977, 21.954], [1.531, 0.309, 22.711], [4.202, 4.319, 22.668], [6.886, 8.321, 22.683], [6.476, 11.646, 22.717], [1.125, 3.653, 22.675], [3.798, 7.632, 22.693], [2.656, 9.986, 23.323], [5.345, 1.971, 23.32], [8.014, 5.977, 23.323], [7.786, 1.664, 24.13], [2.435, 5.663, 24.088], [5.112, 9.648, 24.056], [0.237, 10.308, 24.134], [2.889, 2.318, 24.067], [5.582, 6.294, 24.052]]}, "structure_relaxed_in_r2scan": {"lattice_angstrom": [[8.004, 0.0, 0.0], [0.0, 12.006, 0.0], [0.032, -3.943, 39.538]], "species": ["Ge", "Ge", "Ge", "V", "V", "V", "V", "V", "V", "Ge", "Ge", "Ge", "Ge", "Ge", "Ge", "Ge", "Ge", "Ge", "V", "V", "V", "P", "P", "P", "P", "P", "In", "In", "In", "In", "In", "In", "P", "P", "P", "P", "P", "P", "Ga", "Ga", "Ga", "Ga", "Ga", "Ga", "P", "P", "P", "P", "P", "P", "In", "In", "In", "In", "In", "In", "P", "P", "P", "P", "P", "P", "Ga", "Ga", "Ga", "Ga", "Ga", "Ga", "P", "P", "P", "P", "P", "P", "In", "In", "In", "In", "In", "In", "P", "P", "P", "P", "P", "P", "Ga", "Ga", "Ga", "Ga", "Ga", "Ga", "P", "P", "P", "P", "P", "P", "In", "In", "In", "In", "In", "In", "P", "P", "P", "P", "P", "P", "Ga", "Ga", "Ga", "Ga", "Ga", "Ga", "V", "P", "P", "P", "P", "P", "P", "Ge", "Ge", "V", "V", "V", "V", "V", "V", "Ge", "Ge", "Ge", "Ge", "Ge", "Ge", "Ge", "Ge", "Ge", "V", "V", "V", "Ge", "Ge", "Ge", "Ge", "Ge", "Ge", "Ge", "Ge", "Ge", "V", "V", "V", "V", "V", "V", "Ge", "Ge", "Ge", "Ge", "Ge", "Ge", "Ge", "Ge", "Ge", "V", "V", "V", "Ge", "Ge", "Ge", "Ge", "Ge", "Ge", "Ge", "Ge", "Ge", "V", "V", "V", "V", "V", "V", "Ge", "Ge", "Ge", "Ge", "Ge", "Ge", "Ge", "Ge", "Ge", "V", "V", "V", "Ge", "Ge", "Ge", "Ge", "Ge", "Ge"], "cartesian_positions_angstrom": [[3.948, 3.909, -14.887], [1.291, 11.931, -14.865], [6.664, 7.954, -14.812], [4.143, 8.213, -14.16], [3.745, 11.599, -14.072], [6.379, 3.571, -13.994], [6.914, 0.271, -13.971], [1.156, 7.641, -14.018], [1.55, 4.261, -13.936], [5.328, 5.943, -13.511], [2.636, 1.839, -13.372], [7.946, 9.924, -13.359], [2.882, 6.302, -12.68], [5.091, 1.564, -12.682], [5.457, 10.434, -12.63], [2.533, 9.72, -12.604], [0.162, 2.346, -12.61], [7.76, 5.568, -12.555], [3.99, 3.937, -12.357], [1.174, 11.977, -12.267], [6.524, 7.973, -12.226], [4.194, 8.075, -11.73], [0.805, 7.817, -11.528], [7.004, 0.002, -11.401], [6.16, 3.915, -11.404], [1.854, 3.976, -11.349], [1.977, 1.593, -10.051], [6.002, 6.335, -10.002], [6.16, 9.616, -9.909], [1.942, 10.488, -9.935], [1.827, 6.074, -9.766], [6.107, 1.889, -9.748], [4.028, 10.028, -8.464], [3.964, 1.963, -8.411], [3.979, 6.042, -8.418], [0.06, 10.001, -8.272], [0.126, 1.992, -8.266], [7.856, 5.989, -8.233], [0.012, -0.001, -6.977], [-0.011, 3.981, -6.978], [0.0, 8.002, -6.971], [4.038, 11.986, -7.064], [3.987, 4.005, -7.102], [3.971, 8.04, -7.086], [6.005, -0.0, -5.705], [5.964, 3.994, -5.723], [5.965, 8.018, -5.72], [2.042, 11.996, -5.711], [2.016, 4.007, -5.72], [2.013, 8.005, -5.707], [6.003, 10.005, -4.164], [6.003, 2.001, -4.164], [6.003, 6.003, -4.164], [2.001, 10.005, -4.164], [2.001, 2.001, -4.164], [2.001, 6.003, -4.164], [8.004, 10.005, -2.616], [0.0, 2.001, -2.616], [0.0, 6.003, -2.616], [4.002, 10.005, -2.616], [4.002, 2.001, -2.616], [4.002, 6.003, -2.616], [0.0, 0.0, -1.308], [0.0, 4.002, -1.308], [0.0, 8.004, -1.308], [4.002, 12.006, -1.308], [4.002, 4.002, -1.308], [4.002, 8.004, -1.308], [6.003, 0.0, 0.0], [6.003, 4.002, 0.0], [6.003, 8.004, 0.0], [2.001, 12.006, 0.0], [2.001, 4.002, 0.0], [2.001, 8.004, 0.0], [6.003, 10.005, 1.549], [6.003, 2.001, 1.549], [6.003, 6.003, 1.549], [2.001, 10.005, 1.549], [2.001, 2.001, 1.549], [2.001, 6.003, 1.549], [8.004, 10.005, 3.098], [0.0, 2.001, 3.098], [0.0, 6.003, 3.098], [4.002, 10.005, 3.098], [4.002, 2.001, 3.098], [4.002, 6.003, 3.098], [0.0, 0.0, 4.406], [0.0, 4.002, 4.406], [0.0, 8.004, 4.406], [4.002, 12.006, 4.406], [4.002, 4.002, 4.406], [4.002, 8.004, 4.406], [6.011, -0.014, 5.724], [5.998, 3.994, 5.707], [6.006, 8.019, 5.731], [1.993, 12.017, 5.724], [1.997, 3.987, 5.73], [2.006, 8.012, 5.708], [1.954, 6.012, 7.243], [6.048, 5.993, 7.243], [2.013, 10.009, 7.261], [5.993, 1.996, 7.258], [6.017, 10.013, 7.317], [1.982, 1.992, 7.313], [4.001, 6.003, 8.722], [8.003, 5.997, 8.852], [3.983, 10.2, 8.872], [4.019, 1.807, 8.86], [7.955, 2.056, 8.857], [0.048, 9.938, 8.855], [4.032, 8.156, 9.906], [3.972, 3.847, 9.898], [8.003, 11.999, 10.038], [0.09, 4.055, 10.237], [7.914, 7.939, 10.237], [4.007, 12.017, 10.735], [4.001, 5.997, 11.312], [2.059, 7.616, 11.441], [5.942, 4.374, 11.439], [5.811, 7.999, 11.51], [2.196, 3.988, 11.506], [6.516, 11.553, 11.837], [1.488, 0.427, 11.835], [2.653, 9.927, 12.45], [5.355, 2.059, 12.447], [2.839, 2.138, 13.148], [5.166, 9.84, 13.154], [5.582, 6.214, 13.116], [2.42, 5.769, 13.117], [0.231, 10.541, 13.238], [7.772, 1.438, 13.237], [6.744, 3.991, 13.826], [1.261, 7.992, 13.826], [4.003, 11.993, 13.86], [6.856, 8.304, 14.276], [1.149, 3.674, 14.276], [4.188, 4.294, 14.316], [3.816, 7.687, 14.316], [1.589, 0.295, 14.597], [6.416, 11.683, 14.598], [2.686, 9.96, 15.162], [5.318, 2.017, 15.159], [8.006, 5.99, 15.125], [5.136, 9.634, 15.835], [7.81, 1.695, 15.879], [2.48, 5.667, 15.822], [5.524, 6.314, 15.823], [0.195, 10.284, 15.88], [2.869, 2.344, 15.832], [1.347, 7.992, 16.511], [4.003, 11.993, 16.531], [6.656, 3.988, 16.51], [6.449, 11.67, 17.285], [1.125, 3.685, 17.21], [3.806, 7.683, 17.214], [6.881, 8.295, 17.217], [1.556, 0.307, 17.285], [4.197, 4.297, 17.207], [8.004, 5.989, 17.853], [2.669, 9.986, 17.887], [5.335, 1.992, 17.885], [0.218, 10.322, 18.629], [2.873, 2.314, 18.607], [5.552, 6.319, 18.591], [5.13, 9.663, 18.61], [7.783, 1.655, 18.628], [2.454, 5.662, 18.593], [1.337, 7.993, 19.233], [4.001, 11.991, 19.245], [6.668, 3.99, 19.228], [6.455, 11.676, 19.988], [1.119, 3.681, 19.957], [3.789, 7.675, 19.954], [6.885, 8.296, 19.963], [1.55, 0.3, 19.981], [4.217, 4.302, 19.944], [2.672, 9.985, 20.634], [5.34, 1.996, 20.631], [8.0, 5.985, 20.624], [7.793, 1.665, 21.373], [2.457, 5.68, 21.326], [5.13, 9.674, 21.355], [0.212, 10.302, 21.367], [2.879, 2.297, 21.343], [5.546, 6.314, 21.346], [1.338, 7.988, 21.979], [4.009, 11.992, 21.971], [6.667, 3.99, 21.99], [1.54, 0.312, 22.729], [4.203, 4.334, 22.704], [6.882, 8.325, 22.735], [6.469, 11.664, 22.746], [1.119, 3.648, 22.712], [3.808, 7.66, 22.736], [2.664, 9.99, 23.34], [5.349, 1.996, 23.336], [8.008, 5.984, 23.342], [7.809, 1.67, 24.148], [2.431, 5.672, 24.102], [5.117, 9.664, 24.123], [0.227, 10.321, 24.148], [2.892, 2.299, 24.069], [5.56, 6.293, 24.111]]}}], "notes_on_the_results": {"notes": ["in cells 1, 2 and 3 the two interfaces together are rich in the semiconductor's anions, as the search could choose among a face's endings and add atoms; a real contact with fewer to draw on could have another barrier", "the search could add or remove atoms at the chemical potentials given, as if from a reservoir, and the interface energy includes what that gained; had the two crystals been their only source, with pure elements left over or the alloy's proportions shifted, the same cells would give 1.18 J/m², or less if those elements reacted in turn", "along (001) this ordered alloy is a stack of pure planes, and the search tried only three of each face's four endings, so which parent compound's layer meets the contact, and a surplus of up to a plane, may come from that limit or from only a slight preference"]}, "run_times": ["structure search with the learned potential PET-MAD, 3 runs (189 to 204 atoms): 592 to 774 s each on 16 vCPUs (AMD EPYC, Intel Xeon).", "r²SCAN relaxation in our DFT code, 3 runs (189 to 204 atoms): 257 to 794 s each on 16 vCPUs (AMD EPYC, Intel Xeon).", "r²SCAN single point in our DFT code (189 atoms): 512 s on 60 vCPUs (Intel Xeon).", "r²SCAN single point in our DFT code, 2 runs (203 to 204 atoms): 114 to 281 s each on 60 vCPUs (AMD EPYC, Intel Xeon)."]}